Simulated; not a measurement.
{"property": "hyperfine couplings of a paramagnetic defect, as ESR and ENDOR would see them", "host": "α-Al₂O₃", "formula": "Al2O3", "defect": "Ca on a site of Al next to Ge on a site of Al", "symbol": "Ca_Al–Ge_Al", "charge": 2, "spin_S": "1", "method": "Every coupling is calculated by DFT, and not measured, in the plane-wave PAW program VASP 6.6.1 (a patched build), with the tensors as in Szász, Hornos, Marsman and Gali (Phys. Rev. B 88, 075202). Each is under its method's name: the screened hybrid HSE06; DD-PBE0, an unscreened hybrid with a share of 1/ε∞ = 0.322 of exact exchange (with ε∞ from r²SCAN in our DFT code); the meta-GGA r²SCAN; or the GGA PBEsol. With less exact exchange a trapped carrier tends to spread further. The cell has 190 sites, on r²SCAN's lattice from our DFT code, with the Γ point alone, a cutoff of 400 eV and the PAW files Al_GW, Ca_sv_GW, Ge_d_GW and O. The starting structure and the spin came from an earlier search over sites, shapes and spins, in r²SCAN and HSE06 in our DFT code. HSE06 relaxed it at that spin, aiming at forces under 0.05 eV/Å. Each method was then made self-consistent at that one structure and spin, from HSE06's orbitals. The contact term includes VASP's perturbative term for the core's polarisation at O, which VASP finds with a GGA's potential in every method. It leaves out the frozen core's polarisation at Al, Ca and Ge. No zero-field splitting is given, since this method can't give one for spins on heavier atoms or on separate anions. The calculation is scalar-relativistic, with no spin–orbit coupling, and so has no g shift and no orbital term. It has no vibrations either. Nuclear spins, moments and abundances are from EasySpin's table, after Stone (IAEA INDC(NDS)-0658 and 0650).", "lab_check": "For nuclei other than transition-metal guests' own, the method passed its check against 73 measured couplings of 45 centres: HSE06's median error in a coupling's size was 7%, with 65 within 30%. DD-PBE0's was 7%, r²SCAN's 10% and PBEsol's 19%. HSE06's median error in 16 measured quadrupole couplings' sizes was 8%, and 58 of 71 centres had the point group of their source's model. Signs weren't checked, and many of the measured values were read from abstracts or from others' tables. Another 8 measured centres have no finished calculation.", "known_error": "In tests in HSE06 on a few centres, the largest coupling of the atom with the most spin changed by up to 7% in a cell twice as large (5 centres, in SiC, AlN, Si₃N₄ and HfO₂), by up to 3% with a higher cutoff and finer grids (9 centres), and by under 1% when relaxed further (10). In the first two of those tests, weaker couplings changed by up to 11% and 6%. All of those were at the Γ point. For five more centres in smaller cells of InGaZnO₄, In₂O₃ and ZnO, three of them at a mean-value point, the higher cutoff and finer grids changed none by over 4%. In narrower gaps the spin reaches further, and the errors are larger: for Se⁺ in Si, in PBEsol, 512 sites on a mesh changed the nearest Si's coupling by about 20%, and a weaker one by over a factor of two. Each PAW file was tested on a few small radicals or free ions, against all-electron X2C in PySCF in the same functional, with the coupling's operator by our own code. Each isotope below has VASP's error in a for the worst test with s-like spin, and for the worst with pure p or d spin, whose a comes from polarisation alone, where there was such a test. Those errors are percentages of the all-electron HSE06 value, and a positive one lies on the side away from zero. With p or d spin, much of r²SCAN's and PBEsol's difference from HSE06 in a is this error in the core's treatment, so b and the atoms' spins compare the functionals more fairly. The field gradients weren't tested in that way. Quadrupole couplings of B, Zn, Ga, Ge and In may be somewhat off. Searching 61 defects again, with three times the random moves, found a lower state at 7 of their 183 stable charges (4%).", "definitions": "Couplings are for H = S·A·I, with the state's whole spin S, and include the sign of the isotope's magnetic moment. The isotropic part a is the contact term. The axial part b is half of the dipolar principal value of largest size, so an axial tensor has a + 2b along its axis and a − b across it. At g = 2, 28.0 MHz splits a line by 1 mT. Vzz is the electric field gradient's principal value of largest size, and η is |Vxx − Vyy|/|Vzz|. In the methods other than HSE06, b and Vzz are from the principal values whose axes lie nearest to HSE06's. An atom's spin is the net spin, in electrons, of all the space that is nearer to it than to any other atom, so a vacancy's is shared among its neighbours. The parts by angular momentum are those within its PAW sphere, which misses much of a diffuse orbital and can take in some of a neighbour's. Places are in Å from the defect's middle. They and the axes are in the Cartesian frame of the primitive cell below. A small v is a vacancy.", "notes": ["The quadrupole coupling of Al may be somewhat too small, through its PAW file."], "structure_in_HSE06": {"in_words": "One Ca lies 0.40 Å from a 6-fold site of Al, with 6 O at 2.07 to 2.35 Å. One Ge lies on a 6-fold site of Al, with 6 O at 1.87 to 1.93 Å. Those two atoms are 2.96 Å apart.", "atoms_as_element_x_y_z_spin": ["Ca 0.03 0.03 1.48 0.03", "Ge -0.03 -0.03 -1.48 0.00", "O -0.93 1.34 -2.40 0.00", "O -0.76 -1.50 -2.39 0.00", "O 1.61 0.07 -2.39 0.00", "O -1.53 -0.02 -0.29 0.01", "O 0.75 -1.33 -0.30 0.00", "O 0.74 1.30 -0.31 0.00", "O -1.09 -1.64 1.97 0.00", "O 2.09 -0.23 1.99 0.39", "O -0.92 1.89 1.98 0.44", "O -0.79 4.01 1.84 0.48", "O 3.89 -1.40 1.83 0.53"]}, "spin_on_all_atoms_by_element": {"HSE06": {"Al": -0.03, "Ca": 0.03, "Ge": 0.0, "O": 2.0}, "DD-PBE0": {"Al": -0.04, "Ca": 0.03, "Ge": 0.0, "O": 2.01}, "r²SCAN": {"Al": -0.03, "Ca": 0.03, "Ge": 0.0, "O": 2.0}, "PBEsol": {"Al": -0.01, "Ca": 0.03, "Ge": 0.0, "O": 1.98}}, "isotopes": {"⁴³Ca": {"I": "7/2", "γ/2π_MHz/T": -2.869, "Q_barn": -0.0408, "natural_abundance_percent": 0.135, "tests_on_radicals": {"with s-like spin": {"all_electron_a_in_HSE06_MHz": -299, "VASP's_error_percent": {"HSE06": 2, "r²SCAN": 3, "PBEsol": 3}}, "VASP's_error_in_b_in_HSE06_percent": -3}}, "⁷³Ge": {"I": "9/2", "γ/2π_MHz/T": -1.49, "Q_barn": -0.19, "natural_abundance_percent": 7.73, "tests_on_radicals": {"with s-like spin": {"all_electron_a_in_HSE06_MHz": -209, "VASP's_error_percent": {"HSE06": -3, "r²SCAN": -4, "PBEsol": 0}}, "with pure p spin": {"all_electron_a_in_HSE06_MHz": -60.2, "VASP's_error_percent": {"HSE06": -12, "r²SCAN": -18, "PBEsol": 1}}, "VASP's_error_in_b_in_HSE06_percent": -1}}, "¹⁷O": {"I": "5/2", "γ/2π_MHz/T": -5.774, "Q_barn": -0.0256, "natural_abundance_percent": 0.038, "tests_on_radicals": {"with s-like spin": {"all_electron_a_in_HSE06_MHz": -275, "VASP's_error_percent": {"HSE06": 3, "r²SCAN": 15, "PBEsol": 6}}, "with pure p spin": {"all_electron_a_in_HSE06_MHz": -58.8, "VASP's_error_percent": {"HSE06": 5, "r²SCAN": 69, "PBEsol": 19}}, "VASP's_error_in_b_in_HSE06_percent": 2}}, "²⁷Al": {"I": "5/2", "γ/2π_MHz/T": 11.103, "Q_barn": 0.1466, "natural_abundance_percent": 100.0, "tests_on_radicals": {"with s-like spin": {"all_electron_a_in_HSE06_MHz": 640, "VASP's_error_percent": {"HSE06": -1, "r²SCAN": -5, "PBEsol": 0}}, "with pure p spin": {"all_electron_a_in_HSE06_MHz": -118, "VASP's_error_percent": {"HSE06": 4, "r²SCAN": 11, "PBEsol": -4}}, "VASP's_error_in_b_in_HSE06_percent": 0}}}, "about_the_shells": "No symmetry was imposed on the runs. The approximate point group has those of the crystal's operations that keep the nearby atoms within 0.07 Å (0.2 Å in a flexible network, if its bonds match), and the main spins and their couplings within 15%, in HSE06 or on a mesh if one was run. Spins and tensors are averaged over it, since the supercell and its k-point often have less symmetry than the defect. Where they split like nuclei by more than that, the group found is too low. A shell is the nuclei of one element that lie about as far from the defect's middle and whose principal values match within about 5% of the largest, by symmetry or by chance. Its values are their mean, and its place, neighbours and axis are those of one of them. Only the defect's own atoms, those with the most spin and the most strongly coupled are given, and none that lies nearly as close to the defect's image in the next cell. The values are for one frozen structure, whose spin can be gathered on fewer atoms than ESR finds. A real centre that hops or tunnels between like distortions shows their average, and one on another of the host's sites may differ.", "approximate_point_group": "C1", "shells": [{"nucleus": "⁴³Ca", "count": 1, "role": "the defect's own", "place_Å": "0.03 0.03 1.48", "from_the_nearest_atom_with_the_most_spin_Å": 4.13, "neighbours": "6 O at 2.07 to 2.35 Å", "spin_on_each_atom": {"HSE06": 0.029, "DD-PBE0": 0.028, "r²SCAN": 0.029, "PBEsol": 0.031}, "spin_in_its_sphere_in_HSE06": {"s": 0.008, "p": 0.01, "d": 0.017}, "isotropic_a_MHz": {"HSE06": -12.5, "DD-PBE0": -12.8, "r²SCAN": -11.5, "PBEsol": -7.78}, "axial_b_MHz": {"HSE06": -1.68, "DD-PBE0": -1.65, "r²SCAN": -1.66, "PBEsol": -1.62}, "principal_values_in_HSE06_MHz": [-15.9, -12.2, -9.45], "quadrupole_coupling_eQVzz/h_MHz": {"HSE06": 4.34, "DD-PBE0": 4.36, "r²SCAN": 4.2, "PBEsol": 4.04}, "η_in_HSE06": 0.78}, {"nucleus": "⁷³Ge", "count": 1, "role": "the defect's own", "place_Å": "-0.03 -0.03 -1.48", "from_the_nearest_atom_with_the_most_spin_Å": 5.3, "neighbours": "6 O at 1.87 to 1.93 Å", "spin_on_each_atom": {"HSE06": 0.0, "DD-PBE0": 0.0, "r²SCAN": 0.0, "PBEsol": 0.0}, "isotropic_a_MHz": {"HSE06": 0.12, "DD-PBE0": 0.1, "r²SCAN": 0.25, "PBEsol": 0.34}, "axial_b_MHz": {"HSE06": -0.02, "DD-PBE0": -0.02, "r²SCAN": -0.02, "PBEsol": -0.01}, "principal_values_in_HSE06_MHz": [0.15, 0.12, 0.09], "quadrupole_coupling_eQVzz/h_MHz": {"HSE06": -4.42, "DD-PBE0": -4.66, "r²SCAN": -3.67, "PBEsol": -3.5}, "η_in_HSE06": 0.46}, {"nucleus": "¹⁷O", "count": 1, "role": "the one with the most spin in HSE06", "place_Å": "3.89 -1.40 1.83", "neighbours": "4 Al at 1.87 to 2.19 Å and 1 O at 2.14 Å", "spin_on_each_atom": {"HSE06": 0.526, "DD-PBE0": 0.549, "r²SCAN": 0.475, "PBEsol": 0.417}, "spin_in_its_sphere_in_HSE06": {"s": 0.011, "p": 0.45}, "isotropic_a_MHz": {"HSE06": -28.3, "DD-PBE0": -31.3, "r²SCAN": -39.2, "PBEsol": -16.5}, "core's_part_of_a_in_HSE06_MHz": 36.3, "axial_b_MHz": {"HSE06": -43.2, "DD-PBE0": -45.0, "r²SCAN": -39.2, "PBEsol": -33.5}, "principal_values_in_HSE06_MHz": [-115, 14.9, 14.8], "axis_of_b_in_HSE06": "0.75 -0.54 -0.37", "quadrupole_coupling_eQVzz/h_MHz": {"HSE06": -9.08, "DD-PBE0": -9.58, "r²SCAN": -7.9, "PBEsol": -6.5}, "η_in_HSE06": 0.36}, {"nucleus": "¹⁷O", "count": 1, "place_Å": "-0.79 4.01 1.84", "from_the_nearest_atom_with_the_most_spin_Å": 7.14, "neighbours": "4 Al at 1.88 to 2.15 Å and 1 O at 2.13 Å", "spin_on_each_atom": {"HSE06": 0.482, "DD-PBE0": 0.497, "r²SCAN": 0.438, "PBEsol": 0.391}, "spin_in_its_sphere_in_HSE06": {"s": 0.011, "p": 0.413}, "isotropic_a_MHz": {"HSE06": -29.1, "DD-PBE0": -32.3, "r²SCAN": -38.2, "PBEsol": -17.2}, "core's_part_of_a_in_HSE06_MHz": 33.4, "axial_b_MHz": {"HSE06": -39.7, "DD-PBE0": -41.1, "r²SCAN": -36.3, "PBEsol": -31.4}, "principal_values_in_HSE06_MHz": [-109, 10.7, 10.6], "axis_of_b_in_HSE06": "0.10 0.94 -0.33", "quadrupole_coupling_eQVzz/h_MHz": {"HSE06": -8.3, "DD-PBE0": -8.67, "r²SCAN": -7.27, "PBEsol": -6.06}, "η_in_HSE06": 0.39}, {"nucleus": "¹⁷O", "count": 1, "place_Å": "-0.92 1.89 1.98", "from_the_nearest_atom_with_the_most_spin_Å": 5.82, "neighbours": "3 Al at 1.86 to 1.94 Å, 1 O at 2.13 Å and 1 Ca at 2.15 Å", "spin_on_each_atom": {"HSE06": 0.436, "DD-PBE0": 0.443, "r²SCAN": 0.41, "PBEsol": 0.37}, "spin_in_its_sphere_in_HSE06": {"s": 0.011, "p": 0.375}, "isotropic_a_MHz": {"HSE06": -33.9, "DD-PBE0": -36.9, "r²SCAN": -41.3, "PBEsol": -22.5}, "core's_part_of_a_in_HSE06_MHz": 30.3, "axial_b_MHz": {"HSE06": -36.4, "DD-PBE0": -37.1, "r²SCAN": -34.2, "PBEsol": -29.9}, "principal_values_in_HSE06_MHz": [-107, 2.59, 2.42], "axis_of_b_in_HSE06": "-0.18 0.98 -0.02", "quadrupole_coupling_eQVzz/h_MHz": {"HSE06": -6.86, "DD-PBE0": -7.1, "r²SCAN": -6.12, "PBEsol": -5.04}, "η_in_HSE06": 0.28}, {"nucleus": "¹⁷O", "count": 1, "place_Å": "2.09 -0.23 1.99", "from_the_nearest_atom_with_the_most_spin_Å": 2.14, "neighbours": "3 Al at 1.86 to 1.93 Å and 1 Ca at 2.14 Å", "spin_on_each_atom": {"HSE06": 0.391, "DD-PBE0": 0.391, "r²SCAN": 0.375, "PBEsol": 0.344}, "spin_in_its_sphere_in_HSE06": {"s": 0.011, "p": 0.338}, "isotropic_a_MHz": {"HSE06": -32.7, "DD-PBE0": -35.5, "r²SCAN": -39.1, "PBEsol": -21.9}, "core's_part_of_a_in_HSE06_MHz": 27.3, "axial_b_MHz": {"HSE06": -32.8, "DD-PBE0": -33.0, "r²SCAN": -31.4, "PBEsol": -27.8}, "principal_values_in_HSE06_MHz": [-98.4, 0.28, 0.06], "axis_of_b_in_HSE06": "0.94 -0.34 -0.02", "quadrupole_coupling_eQVzz/h_MHz": {"HSE06": -5.98, "DD-PBE0": -6.08, "r²SCAN": -5.4, "PBEsol": -4.52}, "η_in_HSE06": 0.29}, {"nucleus": "²⁷Al", "count": 1, "place_Å": "0.01 2.72 3.37", "from_the_nearest_atom_with_the_most_spin_Å": 5.86, "neighbours": "6 O at 1.80 to 2.15 Å", "spin_on_each_atom": {"HSE06": -0.007, "DD-PBE0": -0.008, "r²SCAN": -0.005, "PBEsol": -0.002}, "spin_in_its_sphere_in_HSE06": {"s": -0.003, "p": -0.004, "d": -0.001}, "isotropic_a_MHz": {"HSE06": -12.3, "DD-PBE0": -13.8, "r²SCAN": -9.38, "PBEsol": -7.08}, "axial_b_MHz": {"HSE06": 0.28, "DD-PBE0": 0.33, "r²SCAN": 0.17, "PBEsol": 0.08}, "principal_values_in_HSE06_MHz": [-12.7, -12.4, -11.7], "axis_of_b_in_HSE06": "0.11 0.92 0.38", "quadrupole_coupling_eQVzz/h_MHz": {"HSE06": -7.07, "DD-PBE0": -7.06, "r²SCAN": -6.98, "PBEsol": -7.12}, "η_in_HSE06": 0.86}, {"nucleus": "²⁷Al", "count": 1, "place_Å": "2.34 -1.44 3.38", "from_the_nearest_atom_with_the_most_spin_Å": 2.19, "neighbours": "6 O at 1.80 to 2.19 Å", "spin_on_each_atom": {"HSE06": -0.006, "DD-PBE0": -0.008, "r²SCAN": -0.005, "PBEsol": -0.002}, "spin_in_its_sphere_in_HSE06": {"s": -0.003, "p": -0.004, "d": -0.001}, "isotropic_a_MHz": {"HSE06": -11.4, "DD-PBE0": -12.8, "r²SCAN": -8.88, "PBEsol": -6.85}, "axial_b_MHz": {"HSE06": 0.26, "DD-PBE0": 0.3, "r²SCAN": 0.15, "PBEsol": 0.08}, "principal_values_in_HSE06_MHz": [-11.9, -11.5, -10.9], "axis_of_b_in_HSE06": "-0.58 0.71 -0.40", "quadrupole_coupling_eQVzz/h_MHz": {"HSE06": -6.77, "DD-PBE0": -6.79, "r²SCAN": -6.67, "PBEsol": -6.79}, "η_in_HSE06": 0.83}], "agreement_between_methods": {"about": "Each is against HSE06. The overlap is 1 − Σ|s − s′|/Σ(|s| + |s′|) over all atoms, and is 1 where their spins are the same. The counts and the mean are over the shells above that have a principal value of 5 MHz or more in HSE06, and the mean is of the changes' sizes, in the principal value whose axis lies nearest to that of HSE06's largest.", "DD-PBE0": {"overlap_of_the_atoms'_spins": 0.98, "shells_with_the_same_sign_of_a": "7 of 7", "same_strongest_shell": true, "mean_change_in_the_largest_principal_value_percent": 6}, "r²SCAN": {"overlap_of_the_atoms'_spins": 0.93, "shells_with_the_same_sign_of_a": "7 of 7", "same_strongest_shell": true, "mean_change_in_the_largest_principal_value_percent": 9}, "PBEsol": {"overlap_of_the_atoms'_spins": 0.85, "shells_with_the_same_sign_of_a": "7 of 7", "same_strongest_shell": true, "mean_change_in_the_largest_principal_value_percent": 29}}, "host_crystal": {"space_group": "R-3c", "primitive_cell_Å": ["-4.7596 0.0000 0.0000", "2.3798 -4.1219 0.0000", "-2.3798 1.3740 4.3321"], "supercell_matrix": [[-2, -3, -1], [0, 2, -1], [3, 0, -1]], "nearest_image_Å": 12.7}, "run_times": ["a rough start in PBEsol or PBEsol+U, an HSE06 relaxation, and the couplings in HSE06 and then in the three other methods, in VASP (190 atoms): 5,444 s on 16 vCPUs (Intel Xeon)."]}